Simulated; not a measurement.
{"material": "Ag(111) on Al-ended AlB₂(0001) (aluminium diboride structure)", "family": "metal films on borides", "design": {"metal": "Ag(111)", "substrate": "AlB2(0001):Al"}, "interface": "Ag(111) on Al-ended AlB₂(0001) (aluminium diboride structure)", "metal_structure": "fcc", "model": "A clean film on a clean face, at 0 K. It is strained to a common cell with at least six of its atoms to a layer, and never to a smaller one or a multiple of that, even where the two lattices match, so it usually meets the face at many different sites. The work of adhesion is the work to part them, or twice the metal's surface energy if that is less. The contact angle follows from it by the Young–Dupré equation.", "method": "r²SCAN+rVV10 with PAW at 450 eV, in the DFT code. The learned potential PET-MAD searched for the face's reconstruction and the film's placing, and DFT relaxed the lowest that it found, with the ceramic's lower half held and the film's outer layers rigid. There is no dipole correction. Each material's crystal and surface energy, and an insulator's band edges, were calculated once beforehand, and aren't among this design's timed runs.", "check_against_measurements": {"summary": "The work of adhesion was compared with published wetting, mostly read at second hand (Samsonov 1973, Passerone 2006 and 2007, and others). Nearly all is of liquid drops, whose works were divided by 0.78, the median ratio of the liquids' measured tensions to the calculated surface energies. On 18 pairs, changes were 1.21 J/m² off, against 1.36 for predicting none. All 18 were calculated to wet fully, though 13 were measured at over 90°, perhaps on oxidised faces. Each value is then twice the metal's surface energy, whatever the substrate. With one disputed pair, Cu on TiB₂, the method is no better than predicting no change. The height is unchecked. Those pairs are all on TiB₂, ZrB₂ and HfB₂, so the other borides are unchecked, as are films of Sb, Bi and compounds.", "properties": {"work of adhesion": {"bar": "missed, with an error in a change of 1.21 J/m² where at most 0.45 was allowed, and 55% of signs right where 80% were needed", "least_change_taken_as_resolved": "1.3 J/m²"}}}, "known_limit": "The work to part is the strained film's, while the metal's surface energy is the unstrained one. The contact angle, the cap on the work of adhesion and any interface energy therefore mix the two, and may be biased where the strain changes the film's area by over 5%, as it does in this cell. The size of that bias wasn't calculated.", "warnings": ["This face's ending names its highest atoms, or an ionic crystal's highest cation, which needn't make up its whole outer plane."], "work_of_adhesion_J_per_m2": 2.18, "work_to_part_J_per_m2": 2.18, "work_to_part_before_sides_relax_J_per_m2": 2.31, "work_to_part_by_PET_MAD_J_per_m2": 2.06, "given_back_as_sides_relax_J_per_m2": {"film": 0.05, "ceramic": 0.08}, "contact_angle_degrees": 40, "metal_surface_energy_J_per_m2": 1.24, "ceramic_surface_energy_mean_of_both_faces_J_per_m2": 1.58, "first_layer_above_highest_ceramic_atom_angstrom": 2.18, "first_layer_to_nearest_ceramic_atom": {"Ag–B": {"least_angstrom": 3.8, "mean_angstrom": 3.93, "film_atoms": 7, "film_atoms_near_the_least": 7, "near_means_within_angstrom": 0.35}, "Ag–Al": {"least_angstrom": 2.48, "mean_angstrom": 2.56, "film_atoms": 7, "film_atoms_near_the_least": 7, "near_means_within_angstrom": 0.35}}, "in_the_top_angstrom_of_a_cell_of_the_bare_face": "1 Al", "area_angstrom2": 54.3, "film_principal_strains": [0.0388, 0.0388], "angle_as_laid_between_film_shortest_in_plane_bond_and_face_shortest_repeat_degrees": 21.8, "k_mesh": [4, 4, 1], "crystals": ["AlB₂ is indexed in P6/mmm, with a = 2.994 Å, c = 3.259 Å, as DFT relaxed it. It started from the Materials Project's entry mp-944, which PET-MAD relaxed first."], "structure_relaxed_by_PET_MAD": {"cell_angstrom": [[-7.484, 2.592, 0.0], [1.497, -7.777, 0.0], [0.0, 0.0, 28.297]], "elements": ["B", "B", "B", "B", "B", "B", "B", "B", "B", "B", "B", "B", "B", "B", "Al", "Al", "Al", "Al", "Al", "Al", "Al", "B", "B", "B", "B", "B", "B", "B", "B", "B", "B", "B", "B", "B", "B", "Al", "Al", "Al", "Al", "Al", "Al", "Al", "B", "B", "B", "B", "B", "B", "B", "B", "B", "B", "B", "B", "B", "B", "Al", "Al", "Al", "Al", "Al", "Al", "Al", "Ag", "Ag", "Ag", "Ag", "Ag", "Ag", "Ag", "Ag", "Ag", "Ag", "Ag", "Ag", "Ag", "Ag", "Ag", "Ag", "Ag", "Ag", "Ag", "Ag", "Ag", "Ag", "Ag", "Ag", "Ag", "Ag", "Ag", "Ag"], "positions_angstrom": [[-1.488, -4.324, 5.5], [-2.985, -1.732, 5.5], [-4.482, 0.861, 5.5], [-5.979, -1.732, 5.5], [0.008, -1.732, 5.5], [0.008, -6.916, 5.5], [-4.482, -4.324, 5.5], [-2.985, -3.46, 5.5], [-4.482, -0.868, 5.5], [-5.979, 1.725, 5.5], [0.008, -3.46, 5.5], [-1.489, -0.868, 5.5], [-1.489, -6.052, 5.5], [-5.979, -3.46, 5.5], [-2.985, -5.187, 6.964], [-4.482, -2.595, 6.964], [-5.978, -0.002, 6.964], [0.009, -5.187, 6.964], [-1.488, -2.595, 6.964], [-2.985, -0.002, 6.964], [-5.978, -5.187, 6.964], [-1.497, -4.321, 8.723], [-2.994, -1.728, 8.723], [-4.49, 0.864, 8.723], [-5.987, -1.728, 8.723], [0.0, -1.728, 8.723], [0.0, -6.913, 8.723], [-4.49, -4.321, 8.723], [-2.994, -3.457, 8.723], [-4.49, -0.864, 8.723], [-5.987, 1.728, 8.723], [-0.0, -3.457, 8.723], [-1.497, -0.864, 8.723], [-1.497, -6.049, 8.723], [-5.987, -3.457, 8.723], [-3.001, -5.186, 10.324], [-4.498, -2.592, 10.325], [-5.995, -0.003, 10.325], [-0.005, -5.186, 10.324], [-1.508, -2.593, 10.329], [-2.999, 0.003, 10.328], [-0.005, -0.004, 10.328], [-1.502, -4.328, 11.975], [-3.005, -1.732, 11.971], [-4.492, 0.862, 11.975], [-5.988, -1.734, 11.943], [0.002, -1.742, 11.975], [0.004, -6.911, 11.971], [-4.489, -4.328, 11.971], [-3.002, -3.466, 11.956], [-4.498, -0.863, 11.979], [-5.982, 1.721, 11.953], [-0.005, -3.471, 11.979], [-1.499, -0.868, 11.993], [-1.501, -6.047, 11.951], [-5.981, -3.459, 11.979], [-3.002, -5.191, 13.616], [-4.505, -2.543, 13.592], [-6.031, -0.047, 13.587], [0.037, -5.203, 13.587], [-1.598, -2.602, 13.556], [-2.96, 0.091, 13.559], [-5.928, -5.254, 13.549], [-6.746, -7.665, 15.881], [-9.229, -5.977, 15.858], [-11.611, -3.894, 15.752], [-6.546, -4.668, 15.87], [-7.348, -10.741, 15.745], [-9.557, -8.819, 15.755], [-4.508, -9.546, 15.694], [-6.21, -9.345, 18.119], [-8.555, -7.476, 18.162], [-10.965, -5.595, 18.111], [-5.788, -6.31, 18.164], [-8.186, -4.502, 18.16], [-9.002, -10.414, 18.119], [-3.851, -11.13, 18.115], [-5.586, -10.913, 20.444], [-7.938, -9.062, 20.444], [-10.29, -7.21, 20.444], [-5.158, -7.95, 20.444], [-7.51, -6.099, 20.444], [-9.862, -4.247, 20.444], [-4.73, -4.988, 20.444], [-6.869, -7.704, 22.797], [-9.221, -5.852, 22.797], [-11.573, -4.0, 22.797], [-6.441, -4.741, 22.797], [-7.296, -10.666, 22.797], [-9.648, -8.815, 22.797], [-4.517, -9.555, 22.797]]}, "structure_relaxed_by_DFT": {"cell_angstrom": [[-7.484, 2.592, 0.0], [1.497, -7.777, 0.0], [0.0, 0.0, 28.297]], "elements": ["B", "B", "B", "B", "B", "B", "B", "B", "B", "B", "B", "B", "B", "B", "Al", "Al", "Al", "Al", "Al", "Al", "Al", "B", "B", "B", "B", "B", "B", "B", "B", "B", "B", "B", "B", "B", "B", "Al", "Al", "Al", "Al", "Al", "Al", "Al", "B", "B", "B", "B", "B", "B", "B", "B", "B", "B", "B", "B", "B", "B", "Al", "Al", "Al", "Al", "Al", "Al", "Al", "Ag", "Ag", "Ag", "Ag", "Ag", "Ag", "Ag", "Ag", "Ag", "Ag", "Ag", "Ag", "Ag", "Ag", "Ag", "Ag", "Ag", "Ag", "Ag", "Ag", "Ag", "Ag", "Ag", "Ag", "Ag", "Ag", "Ag", "Ag"], "positions_angstrom": [[-1.488, -4.324, 5.5], [-2.985, -1.732, 5.5], [-4.482, 0.861, 5.5], [-5.979, -1.732, 5.5], [0.008, -1.732, 5.5], [0.008, -6.916, 5.5], [-4.482, -4.324, 5.5], [-2.985, -3.46, 5.5], [-4.482, -0.868, 5.5], [-5.979, 1.725, 5.5], [0.008, -3.46, 5.5], [-1.489, -0.868, 5.5], [-1.489, -6.052, 5.5], [-5.979, -3.46, 5.5], [-2.985, -5.187, 6.964], [-4.482, -2.595, 6.964], [-5.978, -0.002, 6.964], [0.009, -5.187, 6.964], [-1.488, -2.595, 6.964], [-2.985, -0.002, 6.964], [-5.978, -5.187, 6.964], [-1.497, -4.321, 8.723], [-2.994, -1.728, 8.723], [-4.49, 0.864, 8.723], [-5.987, -1.728, 8.723], [0.0, -1.728, 8.723], [0.0, -6.913, 8.723], [-4.49, -4.321, 8.723], [-2.994, -3.457, 8.723], [-4.49, -0.864, 8.723], [-5.987, 1.728, 8.723], [0.0, -3.457, 8.723], [-1.497, -0.864, 8.723], [-1.497, -6.049, 8.723], [-5.987, -3.457, 8.723], [-2.995, -5.186, 10.311], [-4.495, -2.59, 10.313], [-5.989, -0.004, 10.313], [0.002, -5.184, 10.312], [-1.503, -2.597, 10.316], [-2.997, 0.005, 10.316], [0.004, -0.0, 10.315], [-1.499, -4.32, 11.987], [-3.001, -1.73, 11.97], [-4.486, 0.864, 11.99], [-5.986, -1.729, 11.961], [0.005, -1.736, 11.97], [0.003, -6.907, 11.972], [-4.491, -4.325, 11.987], [-2.998, -3.459, 11.969], [-4.497, -0.86, 11.988], [-5.984, 1.727, 11.964], [-0.002, -3.464, 11.984], [-1.498, -0.864, 11.981], [-1.499, -6.046, 11.966], [-5.982, -3.455, 11.987], [-2.996, -5.194, 13.644], [-4.508, -2.522, 13.648], [-6.044, -0.064, 13.646], [0.056, -5.201, 13.646], [-1.622, -2.596, 13.592], [-2.933, 0.119, 13.608], [-5.908, -5.282, 13.592], [-6.723, -7.678, 15.906], [-9.252, -6.008, 15.887], [-11.633, -3.865, 15.789], [-6.568, -4.654, 15.901], [-7.372, -10.775, 15.784], [-9.53, -8.827, 15.79], [-4.513, -9.555, 15.76], [-6.211, -9.358, 18.108], [-8.544, -7.48, 18.153], [-10.972, -5.578, 18.099], [-5.789, -6.301, 18.154], [-8.194, -4.506, 18.154], [-9.0, -10.412, 18.128], [-3.835, -11.128, 18.102], [-5.585, -10.911, 20.394], [-7.937, -9.059, 20.394], [-10.289, -7.207, 20.394], [-5.157, -7.948, 20.394], [-7.509, -6.096, 20.394], [-9.861, -4.244, 20.394], [-4.73, -4.985, 20.394], [-6.868, -7.701, 22.747], [-9.22, -5.849, 22.747], [-11.572, -3.998, 22.747], [-6.44, -4.738, 22.747], [-7.295, -10.664, 22.747], [-9.648, -8.812, 22.747], [-4.516, -9.553, 22.747]]}, "run_times": ["search of a film's placings with PET-MAD (91 atoms): 33 s on 16 vCPUs (AMD EPYC).", "r²SCAN+rVV10 relaxation of a slab, 5 runs (28 to 91 atoms): 34 to 227 s each on 16 vCPUs (AMD EPYC, Intel Xeon)."]}